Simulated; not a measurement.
{"film": "amorphous HfAl₂O₅", "guest": "Rb", "charge": "+1", "method": "Plane-wave PAW DFT in our DFT code, at Γ, in fixed periodic cells with one added atom of the guest. Many starts were proposed by a learned potential, and r²SCAN found every structure here, with a cutoff of 330 eV, coarse grids and a held total spin. Energies are single points at those structures, with a free spin and the program's search for lower electronic states, in r²SCAN, r²SCAN+rVV10 and PBEsol at 570 eV, and in HSE06 and DD-PBE0 at 510 eV. (The cutoffs are smooth, and the program's warnings quote their upper ends, 10% higher.) Another method may prefer another site, spin or path than r²SCAN's. DD-PBE0 is PBE0 with 1/ε∞ of exact exchange, here 0.3. A full shell with a wide gap was tested for a magnetic state only in r²SCAN. There is no spin–orbit coupling, and no thermal or zero-point term. A cell's highest filled and lowest empty Kohn–Sham levels are given where they lie at the guest, shifted for its images, which can put them outside the gap.", "cells": "The film is modelled by 6 periodic cells, with no surface, which were chosen from 8 for a low energy and a wide gap. First the learned potential PET-MAD-S 1.6 quenched them from the melt at a median rate of about 70 K/ps, with springs to keep hot anions from pairing. r²SCAN, in an earlier build of our DFT code, then aged each by keeping whichever of over 100 local disturbances lowered it, and r²SCAN+rVV10 relaxed it to zero stress. This record uses 2 of them.", "check_against_measurements": "This film and charge haven't been checked. In the method's main check, which it missed, singly charged ions' barriers in SiO₂ and As₂Se₃ were about a quarter too low. Six looser comparisons were from 56% too low to 31% too high, and four disputed or doubtful measurements were missed by factors of 2 to 9.", "known_errors": "Cells' barriers scatter by a median 21% of their mean. A missed chain leaves a barrier too high, and a missed site too low. Searched twice as hard from another seed, 11 barriers under 2.8 eV moved by a mean of 7% (37% at worst). Higher ones are usually too high: 11 moved by a mean of 12% (39% at worst), mostly downwards. The RPA, at r²SCAN's structures, differed from 113 full shells' barriers by a mean of 4%, and VASP's r²SCAN from 14 barriers by 1%. In cells four times as large, 9 barriers at charge +1 moved by a mean of 1.4%, and 3 other saddles weren't found again. Real films have rarer and deeper traps, and other defects, than a few small cells do.", "film_alone": {"atoms_in_a_cell": {"Al": 28, "Hf": 14, "O": 70}, "density_g_per_cm3": 5.83, "r²SCAN_permittivity_at_Γ_as_a_median_of_three_cells": {"static": 13.56, "optical": 3.38}, "gap_at_Γ_eV": {"r²SCAN": 4.77, "r²SCAN+rVV10": 4.72, "PBEsol": 4.12, "HSE06": 5.89, "DD-PBE0": 7.15}}, "definitions": "A cell's barrier is the highest top on the lowest chain of hops found that takes the guest from its lowest site to a site at least 10 Å away, and counts from the lowest site. The search, in r²SCAN, pulled the guest from the low sites in many directions, ran elastic bands between some of them, converged the saddles that mattered, and relaxed to both sides of each. The other methods were run only at the first site and r²SCAN's one or two highest tops, so they can miss their own highest. It's that atom's own barrier, with no field and no other defect. The charge is the whole cell's, and the barrier has no correction for its images. The film's strain energy is that of its atoms as they stand, with the guest taken away, over the untouched film. Its lasting change compares the last site with the first, each emptied and relaxed. Two of the film's atoms count as bonded up to 0.33 Å over their covalent radii's sum, unless both are Si, Ge, B or P and they share two or more N, O or C neighbours. A bond is listed as broken or made only if their distance also changes by over 0.5 Å, and a metal's contacts with metals, Si or Ge aren't listed.", "this_charge's_mean_energy_over_the_stablest_at_mid-gap_eV": {"r²SCAN": 0.0, "HSE06": 0.0}, "mean_barrier_eV": {"r²SCAN": 4.37, "r²SCAN+rVV10": 4.39, "PBEsol": 4.0, "HSE06": 4.28, "DD-PBE0": 4.33}, "methods_spread_percent_of_r²SCAN's": 9, "methods_agree_on_the_cells'_order": true, "rates": {"about": "log₁₀ of the rate a second of such a move, from each method's mean barrier, with an assumed prefactor of 10¹³ a second, no field, and the film and the charge unchanged. An error of 0.2 eV is 1.5 powers of ten at 400 °C.", "100 °C": {"r²SCAN": -46.0, "r²SCAN+rVV10": -46.3, "PBEsol": -41.0, "HSE06": -44.8, "DD-PBE0": -45.5, "r²SCAN's_slowest_and_fastest_cells": [-51.2, -40.9]}, "400 °C": {"r²SCAN": -19.7, "r²SCAN+rVV10": -19.9, "PBEsol": -16.9, "HSE06": -19.0, "DD-PBE0": -19.4, "r²SCAN's_slowest_and_fastest_cells": [-22.6, -16.9]}}, "by_cell": {"cell 1": {"search": "11 paths that a learned potential proposed, 205 pulls and 10 bands met 107 sites and 41 converged saddles, in 10,640 force calls, of which the last 4,629 gained little or nothing.", "barrier_eV": {"r²SCAN": 4.76, "r²SCAN+rVV10": 4.76, "PBEsol": 4.44, "HSE06": 4.7, "DD-PBE0": 4.72, "r²SCAN in VASP 6.6.1": 4.76}, "r²SCAN": {"lowest_site": {"film's_bonds_changed": {"broken": {"Al–O": 7, "Hf–O": 4}, "made": {"Al–O": 5, "Hf–O": 3}}, "neighbours_Å": "O 2.56, O 2.58, O 2.60, O 2.63, O 2.72, O 2.77, O 2.91, O 2.98, O 3.20", "guest's_Bader_charge_e": 0.81, "cell's_moment_μB": 0, "film's_strain_energy_eV": 0.58, "atoms_within_3.6_Å_of_the_guest_xyz": "O 2.36 -0.85 0.46; O 1.42 0.82 -1.99; O -1.85 0.47 1.77; O -2.43 -0.64 -0.77; O 0.32 -1.37 2.33; O -1.83 2.08 -0.03; Al 2.77 0.33 -0.81; O 2.19 1.91 -0.03; Al -1.79 -2.29 -0.62; O -0.03 -2.95 -0.44; Al -3.05 0.63 0.44; Al -1.43 2.26 1.73; O 0.32 2.56 1.90; Al 1.32 2.62 -1.47; Al -1.64 -0.99 2.67; O -1.82 -2.39 1.38; Al -0.15 -3.07 1.83; Al 1.18 -0.18 -3.39"}, "highest_top": {"distance_from_the_lowest_site_Å": 7.7, "film's_bonds_changed_since_then": {"broken": {"Al–O": 2, "Hf–O": 4}, "made": {"Al–O": 2, "Hf–O": 3}}, "neighbours_Å": "O 2.38, O 2.41, O 2.50, O 2.57, Al 2.64, O 2.80, O 3.08", "guest's_Bader_charge_e": 0.78, "cell's_moment_μB": 0, "film's_strain_energy_eV": 3.49, "atoms_within_3.6_Å_of_the_guest_xyz": "O -2.05 1.02 0.66; O 1.02 -1.83 -1.20; O 0.40 2.18 1.16; O 2.10 -0.29 1.46; Al 2.24 -1.39 0.05; O -0.63 2.11 -1.72; Al -2.20 1.42 -1.08; Al -1.24 2.08 1.84; O -1.51 -1.30 2.34; Al -0.39 -2.98 -0.95; O -2.09 0.19 -2.37; Al -2.83 -0.58 1.29; Al 1.97 1.60 2.04; O -0.44 -3.21 0.80; Hf 0.54 1.04 -3.21; O 2.28 0.98 -2.41; O -3.43 -0.78 -0.40"}, "hops": [{"top_eV": 1.84, "neighbours_at_the_top_Å": "O 2.45, O 2.53, O 2.57, O 2.68, O 2.97, O 3.00, O 3.31, O 3.32, O 3.35", "next_site_eV": 1.47, "neighbours_there_Å": "O 2.56, O 2.61, O 2.68, O 2.71, O 2.72, O 2.76, O 2.77, O 2.92, Al 2.94, O 3.33", "guest_moves_Å": 2.4, "film's_largest_move_Å": 1.5, "lesser_sites_passed": 1}, {"top_eV": 3.65, "neighbours_at_the_top_Å": "O 2.37, O 2.45, O 2.60, O 2.73, Hf 2.83, O 2.84, O 2.89, O 3.10", "next_site_eV": 2.03, "neighbours_there_Å": "O 2.50, O 2.57, O 2.59, O 2.74, O 2.74, O 2.77, O 2.79, Hf 2.92, O 3.01, O 3.05, O 3.37", "guest_moves_Å": 3.7, "film's_largest_move_Å": 1.5, "lesser_sites_passed": 2}, {"top_eV": 3.03, "neighbours_at_the_top_Å": "O 2.43, O 2.44, O 2.64, O 2.69, O 2.70, O 2.78, O 2.79", "next_site_eV": 2.19, "neighbours_there_Å": "O 2.51, O 2.51, O 2.53, O 2.57, O 2.66, Hf 2.83, O 2.92, O 2.99, O 3.05, O 3.19, O 3.38", "guest_moves_Å": 2.2, "film's_largest_move_Å": 1.5, "lesser_sites_passed": 1}, {"top_eV": 4.76, "neighbours_at_the_top_Å": "O 2.38, O 2.41, O 2.50, O 2.57, Al 2.64, O 2.80, O 3.08", "next_site_eV": 0.46, "neighbours_there_Å": "O 2.52, O 2.56, O 2.58, O 2.64, O 2.73, O 2.89, O 2.90, O 2.91, O 3.12, O 3.28", "guest_moves_Å": 5.5, "film's_largest_move_Å": 0.9}], "film's_bonds_changed_at_the_end": {"broken": {"Al–O": 1}, "made": {"Hf–O": 1}}, "lasting_change_in_the_film_eV": 0.04}}, "cell 2": {"search": "4 paths that a learned potential proposed, 222 pulls and 9 bands met 71 sites and 23 converged saddles, in 8,699 force calls, of which the last 4,882 gained little or nothing.", "barrier_eV": {"r²SCAN": 3.99, "r²SCAN+rVV10": 4.01, "PBEsol": 3.56, "HSE06": 3.86, "DD-PBE0": 3.94}, "r²SCAN": {"lowest_site": {"film's_bonds_changed": {"broken": {"Al–O": 6}, "made": {"Al–O": 5, "Hf–O": 2}}, "neighbours_Å": "O 2.51, O 2.53, O 2.62, O 2.65, O 2.71, O 2.77, O 2.88", "guest's_Bader_charge_e": 0.8, "cell's_moment_μB": 0, "film's_strain_energy_eV": 1.0, "atoms_within_3.6_Å_of_the_guest_xyz": "O -1.13 0.73 -2.12; O 2.26 0.36 1.07; O -1.44 -0.66 2.08; O -1.80 1.88 0.49; O 1.47 -2.10 -0.89; O 1.90 0.00 -2.01; O -1.22 -2.60 0.18; Al -2.01 0.96 1.99; Al -2.34 1.54 -1.23; Al 0.93 -1.48 -2.53; Hf 3.17 -0.66 -0.48; Hf 0.81 -3.23 0.77; O 0.61 -2.16 2.60; Al -2.36 -2.16 1.51"}, "highest_top": {"distance_from_the_lowest_site_Å": 5.7, "film's_bonds_changed_since_then": {"broken": {"Al–O": 11, "Hf–O": 4}, "made": {"Al–O": 11, "Hf–O": 3}}, "neighbours_Å": "O 2.40, O 2.55, O 2.57, O 2.58, O 2.72, O 2.73, O 2.75, Hf 2.81, Al 2.84, O 3.01, O 3.19", "guest's_Bader_charge_e": 0.78, "cell's_moment_μB": 0, "film's_strain_energy_eV": 3.56, "atoms_within_3.6_Å_of_the_guest_xyz": "O -2.37 0.31 0.13; O 1.26 -0.08 -2.22; O 2.24 -0.77 1.00; O 0.05 0.35 2.55; O 1.85 1.79 0.89; O -0.83 1.42 -2.18; O -1.04 -2.48 -0.58; Hf 2.64 0.47 -0.82; Al -2.37 -1.53 0.16; Al 1.80 0.49 2.14; O -1.90 -1.38 1.89; Al -0.29 -0.16 -3.02; Al -2.44 1.26 -1.39; Al -2.21 0.49 2.11; O -1.85 -0.94 -2.43; O 2.91 -1.61 -1.18"}, "hops": [{"top_eV": 1.67, "neighbours_at_the_top_Å": "O 2.44, O 2.51, O 2.55, O 2.64, O 2.68, Al 2.88, O 2.99, O 3.38", "next_site_eV": 0.88, "neighbours_there_Å": "O 2.44, O 2.64, O 2.67, O 2.77, O 2.80, O 2.83, Al 2.93, O 3.05, O 3.13, O 3.18, O 3.32", "guest_moves_Å": 3.5, "film's_largest_move_Å": 1.4, "lesser_sites_passed": 5}, {"top_eV": 3.04, "neighbours_at_the_top_Å": "O 2.47, O 2.52, O 2.52, O 2.78, O 2.81, O 2.86, O 3.01, Hf 3.06, O 3.16, O 3.17", "next_site_eV": 2.62, "neighbours_there_Å": "O 2.43, O 2.57, O 2.65, O 2.70, O 2.71, Al 2.78, O 2.83, O 2.88, Hf 2.94, O 3.10", "guest_moves_Å": 0.1, "film's_largest_move_Å": 1.5}, {"top_eV": 3.99, "neighbours_at_the_top_Å": "O 2.40, O 2.55, O 2.57, O 2.58, O 2.72, O 2.73, O 2.75, Hf 2.81, Al 2.84, O 3.01, O 3.19", "next_site_eV": 0.85, "neighbours_there_Å": "O 2.54, O 2.67, O 2.71, O 2.72, O 2.80, O 2.85, Al 2.90, O 2.94, O 2.96, O 3.45", "guest_moves_Å": 4.9, "film's_largest_move_Å": 1.6}, {"top_eV": 1.63, "top_is": "the highest point of a pull or a band, as no saddle converged", "neighbours_at_the_top_Å": "O 2.59, O 2.68, O 2.69, O 2.69, O 2.73, O 2.80, Al 2.92, O 2.95, O 3.09, O 3.33", "next_site_eV": 1.2, "neighbours_there_Å": "O 2.65, O 2.66, O 2.68, O 2.69, O 2.73, O 2.80, Al 2.85, Al 2.95, O 2.96, O 3.24", "guest_moves_Å": 0.2, "film's_largest_move_Å": 1.1}, {"top_eV": 3.93, "neighbours_at_the_top_Å": "O 2.42, O 2.45, O 2.58, O 2.80, Al 2.86, O 2.86, O 2.92, Al 3.02", "next_site_eV": 0.94, "neighbours_there_Å": "O 2.50, O 2.51, O 2.60, O 2.75, O 2.76, O 2.76, O 2.78, O 2.94, Al 2.96, O 3.02", "guest_moves_Å": 3.6, "film's_largest_move_Å": 1.7, "lesser_sites_passed": 1}, {"top_eV": 3.7, "neighbours_at_the_top_Å": "O 2.42, O 2.42, O 2.43, Al 2.64, O 2.66, O 2.82, O 2.84, O 2.85", "next_site_eV": 1.91, "neighbours_there_Å": "O 2.44, O 2.66, O 2.77, O 2.77, O 2.79, O 2.79, O 2.91, Hf 3.02", "guest_moves_Å": 3.9, "film's_largest_move_Å": 1.4, "lesser_sites_passed": 4}], "film's_bonds_changed_at_the_end": {"broken": {"Al–O": 10, "Hf–O": 2}, "made": {"Al–O": 12, "Hf–O": 3}}, "lasting_change_in_the_film_eV": 1.31}}}, "doubts": ["Some of these results are doubtful; see the notes after them."], "notes_on_the_results": {"doubts": ["In cell 2 the guest leaves the film damaged, so a lower way probably exists, which may be a collective one."]}, "run_times": ["further relaxations at one charge, in r²SCAN at the searches' cutoff, in our DFT code, 2 runs (113 atoms): 57 to 72 s each on one H100.", "a stretch of the search for hops, in r²SCAN at the searches' cutoff, in our DFT code, 4 runs (113 atoms): 356 to 520 s each on one H100.", "searches for saddles and their ends with a learned potential, and not DFT, 4 runs (113 atoms): 313 to 528 s each on one shared H100.", "saddles from proposed paths, in r²SCAN at the searches' cutoff, in our DFT code, 2 runs (113 atoms): 94 to 283 s each on one H100.", "single points in r²SCAN, with the search for lower states, in our DFT code, 8 runs (112 to 113 atoms): 196 to 677 s each on 8 vCPUs (AMD EPYC 9755).", "single points in r²SCAN, then r²SCAN+rVV10, then PBEsol, with the search for lower states, in our DFT code, 5 runs (113 atoms): 142 to 184 s each on 8 vCPUs (AMD EPYC 9755).", "single points in HSE06, then DD-PBE0, with the search for lower states, in our DFT code, 5 runs (113 atoms): 17 to 29 s each on one H100.", "relaxations of the film with the guest taken out, in r²SCAN at the searches' cutoff, in our DFT code, 2 runs (112 atoms): 297 to 594 s each on 4 vCPUs (AMD EPYC 9755).", "bands that could complete a lower chain, in r²SCAN at the searches' cutoff, in our DFT code (113 atoms): 16 s on one H100."]}